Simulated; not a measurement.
{"formula": "Ca2CuNiN2", "space_group": "Pmmm", "property": "electric field gradients and quadrupole couplings", "method": {"name": "r²SCAN", "program": "our DFT code", "known_error": "In our tests on 74 crystals, 83 quadrupole couplings of various elements lay typically 10% from the measured ones, and within 25% four times in five, though small ones can be far off."}, "notes": ["The gradients are for atoms at rest. Vzz is the tensor's principal value of largest size. A coupling is the size of eQVzz/h, for the isotope's tabulated quadrupole moment Q (Stone, IAEA, INDC(NDS)-0833, 2021). A site's number counts its element's sites in the structure's order.", "The gradient at Ni is less sure than the known error says. In our repeats of gradients over 0.3 × 10²¹ V/m² that passed our other checks, our DFT code's and VASP's sizes differed by over a quarter at 17 of 48 sites of Ni and 12 of 44 of Ir, against 4% of all others."], "caution": "Some of these results are doubtful; see the notes after them.", "structure": {"cell": {"a": 3.515, "b": 3.689, "c": 6.88}, "sites": [["Ca", "2q", 0, 0, 0.2491], ["Cu", "1f", 0.5, 0.5, 0], ["Ni", "1h", 0.5, 0.5, 0.5], ["N", "1b", 0.5, 0, 0], ["N", "1g", 0, 0.5, 0.5]], "relaxed_in": "r²SCAN", "starting_structure": "a calculated one, made by putting other elements into a structure from the Materials Project or the Crystallography Open Database and relaxing it with the learned potential PET-OMat"}, "values": {"sites": {"Ca": {"Vzz_1e21_V_per_m2": -2.67, "asymmetry": 0.84, "isotope": "43Ca", "quadrupole_coupling_size_MHz": 2.63, "highest_NQR_line_MHz": 0.521}, "Cu": {"Vzz_1e21_V_per_m2": -10.2, "asymmetry": 0.21, "Vzz_axis": "along b (towards a neighbouring N)", "isotope": "63Cu", "quadrupole_coupling_size_MHz": 54.2, "highest_NQR_line_MHz": 27.3}, "Ni": {"Vzz_1e21_V_per_m2": -3.03, "asymmetry": 0.28, "isotope": "61Ni", "quadrupole_coupling_size_MHz": 11.9, "highest_NQR_line_MHz": 6.01}, "N1": {"Vzz_1e21_V_per_m2": 4.06, "asymmetry": 0.25, "isotope": "14N", "quadrupole_coupling_size_MHz": 2.01, "highest_NQR_line_MHz": 1.63}, "N2": {"Vzz_1e21_V_per_m2": -2.4, "asymmetry": 0.29, "isotope": "14N", "quadrupole_coupling_size_MHz": 1.19, "highest_NQR_line_MHz": 0.976}}}, "ground_state": {"method": "r²SCAN", "program": "our DFT code", "energy_above_hull_meV_per_atom": 2, "magnetic_order": "none"}, "notes_on_the_results": {"notes": ["By Löwdin's projections, Cu's d orbitals hold 9.59 electrons, and dxy + dx²−y² − (dxz + dyz)/2 − dz² is +0.28, with z along the axis of Vzz. These counts move charge from anions to cations, so they compare only between sites with like neighbours, and to about 0.03 electron. A positive imbalance makes Vzz more positive, but uneven p orbitals, which aren't counted, often outweigh it.", "At Ca, Ni, N1 and N2, a coarser mesh of k-points may change the gradient by up to a quarter, or by 0.04 × 10²¹ V/m² where it is small.", "Where the asymmetry is near 1, Vzz's sign and axis say little."]}, "run_times": {"this_property": ["Our DFT code, r²SCAN single point with electric field gradients (6 atoms, 4,352 k-points): 19 s on 16 vCPUs (AMD EPYC).", "Our DFT code, r²SCAN single point with electric field gradients (6 atoms, 2,100 k-points): 35 s on 4 vCPUs (AMD EPYC).", "Our DFT code, r²SCAN single point (6 atoms, 1,000 k-points): 26 s on 4 vCPUs (AMD EPYC).", "Together these used 9.1 vCPU-minutes."]}}